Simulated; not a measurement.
{"formula": "Na2Pb3ZrS6", "space_group": "C2/m", "property": "effective masses", "method": {"name": "r²SCAN without spin–orbit coupling or phonons, as the bare bands' conductivity masses, averaged over each edge's carriers at 300 K", "program": "The DFT code and BoltzTraP2 26.3.1", "known_error": "Without spin–orbit coupling, masses in compounds of Tl, Pb, Bi, Po or At can be far off, and in our tests on two lead chalcogenides were about four times the measured ones or more."}, "notes": ["A carrier's mass is the harmonic mean over directions.", "The distance to the next band is the least at one k-point, among the states within 0.1 eV of the edge.", "A density-of-states mass gives the effective density of states at 300 K, and can lie under the conductivity mass where a band isn't parabolic.", "Spin–orbit coupling on its heavy atoms can change the masses markedly.", "Coordinates of k are in the reciprocal axes of the conventional cell.", "The remaining notes are on the crystal's structure and ground state.", "Without spin–orbit coupling, the gap in r²SCAN of a compound of Pb, Bi or Po can be far wider than the real one, as it is in PbTe and Bi₂Te₃.", "With spin–orbit coupling a gap in r²SCAN is usually too narrow, so it needn't be nearer the real one than the gap without."], "structure": {"cell": {"a": 7.094, "b": 12.229, "c": 7.023, "beta": 108.93}, "sites": [["Na", "4g", 0, 0.168, 0], ["Pb", "2c", 0, 0, 0.5], ["Pb", "4h", 0, 0.3346, 0.5], ["Zr", "2b", 0, 0.5, 0], ["S", "4i", 0.2768, 0, 0.2388], ["S", "8j", 0.2254, 0.3507, 0.2207]], "relaxed_in": "r²SCAN", "starting_structure": "a calculated one from the Alexandria database"}, "values": {"electron_mass_mₑ": 1.1, "electron_masses_by_direction_mₑ": {"at 16° from the normal to the bc plane": 0.87, "at 16° from c": 1.2, "along b": 1.3}, "electron_density_of_states_mass_mₑ": 0.98, "effective_density_of_conduction_states_at_300_K_per_cm3": 2.4e+19, "conduction_bottom_at": "zone-boundary point k = (0, 1, 0.5)", "distance_to_the_next_conduction_band_eV": 0.2, "hole_mass_mₑ": 0.37, "hole_masses_by_direction_mₑ": {"at 3° from [101]": 0.23, "along b": 0.55, "at 3° from [10−1]": 0.56}, "hole_density_of_states_mass_mₑ": 0.39, "effective_density_of_valence_states_at_300_K_per_cm3": 6e+18, "valence_top_at": "zone-boundary point k = (0, 0, 0.5)", "distance_to_the_next_valence_band_eV": 0.71}, "ground_state": {"method": "r²SCAN", "program": "dft", "energy_above_hull_meV_per_atom": 29, "magnetic_order": "none"}, "run_times": {"this_property": ["r²SCAN single point with band energies, 6 runs (12 atoms, 36 k-points): from 8 s (bands at 64 k-points) to 25 s (bands at 320 k-points) on 16 vCPUs (Intel Xeon), summing to 87 s.", "BoltzTraP2, band interpolation and Boltzmann transport (12 atoms, 4 bands, 704 irreducible k-points): 27 s on 4 vCPUs (AMD EPYC).", "Together these used 25 vCPU-minutes."]}}